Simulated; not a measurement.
{"step": "cyclo[CH(SiCl)CHCHCHCH]* → (Cp)* + SiCl*", "abbreviations": {"Cp": "cyclopentadienyl, C5H5"}, "face": "TiSi(210)", "about": "Part of a network of reactions for the thermal atomic layer deposition of TiSi on itself. The slab was cut from the crystal at rev-vdW-DF2's lattice (a = 6.520, b = 3.632, c = 4.994 Å), and is 8.2 Å thick, with its lowest 56% of atoms held and Si outermost. In rev-vdW-DF2 it had the lowest surface energy of 38 endings of 9 low-index faces that aren't polar, each in its smallest cell, at chemical potentials midway between those of the film's equilibria with its two neighbouring solids. In rev-vdW-DF2's tests of this slab with Cl, CO and an adatom, a finer k-mesh than the energies' moved an energy of adsorption by up to 0.005 eV (0.3%), a wider cell (where the site was the same) by 0.006 eV (0.4%), and more held layers by 0.03 eV (1.6%), where the percentages are of those energies' mean size.", "method": "Plane-wave PAW DFT in our DFT code. rev-vdW-DF2 made the structures and vibrations, from starts that learned potentials proposed, and r²SCAN+rVV10, optB88-vdW and RPBE are single points on those structures. optB88-vdW is close kin to rev-vdW-DF2, so their agreement shows little, and RPBE has no dispersion, so it binds large fragments too weakly. A star marks what is adsorbed. Each fragment is alone in its cell on a clean face, where a film that grows is crowded and rough. Energies are electronic, with no zero-point energy unless they say so. The slab is Ti32Si32, with its lowest 36 atoms held, in a cell of 0.97 nm² by 25 Å, with a dipole correction. Its k-mesh is 2×2 shifted for structures and 3×3 shifted for energies, which are extrapolated from a Gaussian smearing of 0.2 eV. Each energy had a search for lower electronic states. rev-vdW-DF2's also tested for a magnet, and the other methods have spin only where it found one. Wavenumbers are with the slab held still, so by the reduced mass the stretch of a bond to one of its atoms is too low, by up to about half where that atom is much the lighter. Reactants and products are each at their lowest found, and apart, from runs that aren't among those timed here. Atoms count as bonded within 1.22 times the sum of their covalent radii plus 0.1 Å, and hollows of different stacking aren't told apart.", "search": "The learned potential PET-MAD began 18 scans and 40 guesses with the bonds half made, and refined the lowest, which it also tried at 24 other places. Another learned potential climbed from 32 copies of the lowest tops. DFT tried 3 of the lowest paths, and a lower one may exist. Moves between sites and conformers are taken to be faster than the step. One calculator jumped between all these structures, which is the likely cause of any warning on its trajectory's energy.", "known_errors": ["Against 15 barriers of small molecules on Ru, Rh, Ir and NiAl, derived from measurements (three are those of functionals that match molecular beams, one of them RPBE), the mean absolute error was 0.41 eV (46% of the mean size) in rev-vdW-DF2, 0.50 (55%) in r²SCAN+rVV10, 0.35 (39%) in optB88-vdW and 0.16 (18%) in RPBE. On average rev-vdW-DF2 put the 7 from the gas 0.56 eV (77%) too low, the 5 splittings on the surface 0.29 eV (31%) too low and the 3 recombinations 0.28 eV (22%) too high. In rev-vdW-DF2, 29 differences between them of over 0.2 eV (0.87 on average) were 58% off, and 86% had the right sign. So rev-vdW-DF2 missed our pass mark (0.2 eV and 25%, with differences under 50% off and 85% right in sign). RPBE met it. Trends between faces are barely tested. No measured case had a halogen, a precursor or a large ligand, or was on Mo or a silicide.", "A random 162 steps were searched again on PET-MAD alone, about three times as hard and from another seed. In rev-vdW-DF2 its top was over 0.1 eV lower (about 14% of a typical barrier) in 24, and that much higher in 11. Only 10 of the lower ones were converged saddles that lead to the products, and those were at most 0.5 eV lower.", "As a test of the program alone, VASP made r²SCAN+rVV10 single points on the same structures for 1099 steps of smaller fragments without spin. Its barriers differed from our DFT code's by a mean 0.004 eV (0.6% of their mean size), and by at most 0.03."], "outcome": "The top is a saddle that was converged on DFT's forces, with a negative curvature along its mode. DFT relaxations from its two sides gave the structures before and after it. Those could stop at 0.05 eV/Å, so either may be a shelf and no true minimum.", "top_above_the_reactants_eV": {"rev-vdW-DF2": 0.36, "r²SCAN+rVV10": 0.52, "optB88-vdW": 0.47, "RPBE": 0.63, "range": "0.27 eV, 55% of their mean size (0.16 eV without RPBE)"}, "reaction_energy_eV": {"rev-vdW-DF2": -0.24, "r²SCAN+rVV10": -0.08, "optB88-vdW": -0.22, "RPBE": -0.16, "range": "0.16 eV, 91% of their mean size (0.16 eV without RPBE)", "signs": "agree"}, "rates": {"about": "By transition-state theory, at kT/h over the highest in free energy of the top and the two sides, with no tunnelling, diffusion or count of equivalent paths. Where two fragments meet, a constant is per site, and is to be multiplied by both coverages. The adsorbate's atoms vibrate harmonically on a rigid slab, with imaginary modes and those under 50 cm⁻¹ raised to that, which understates the entropy of what is loosely bound.", "°C": [200, 300, 400], "forward": {"rev-vdW-DF2_zero_point_change_to_the_top_eV": -0.03, "rev-vdW-DF2_prefactor_over_the_top_at_300_°C_per_s": "7.5e+11", "log10_rate_constant_per_s": {"rev-vdW-DF2": [8.3, 8.9, 9.4], "r²SCAN+rVV10": [6.7, 7.6, 8.2], "optB88-vdW": [7.2, 8.0, 8.6], "RPBE": [5.5, 6.6, 7.4], "range": [2.8, 2.3, 2.0], "range_without_RPBE": [1.6, 1.3, 1.2]}}, "backward": {"rev-vdW-DF2_zero_point_change_to_the_top_eV": -0.06, "rev-vdW-DF2_prefactor_over_the_top_at_300_°C_per_s": "1.0e+12", "log10_rate_constant_per_s": {"rev-vdW-DF2": [6.2, 7.2, 7.9], "r²SCAN+rVV10": [6.2, 7.2, 7.9], "optB88-vdW": [5.3, 6.5, 7.3], "RPBE": [4.2, 5.6, 6.5], "range": [2.0, 1.6, 1.4], "range_without_RPBE": [0.9, 0.7, 0.6]}}}, "in_rev-vdW-DF2": {"apart": {"cyclo[CH(SiCl)CHCHCHCH]*": "Cl to 1 Ti; Si to 1 Si and 2 Ti", "(Cp)*": "C to 1 Ti (×5)", "SiCl*": "Si to 1 Si and 2 Ti; Cl to 1 Ti"}, "along_the_path": {"before": {"eV_against_the_top_on_the_structures_mesh": -0.16, "parting_Si2–C3_Å": 1.94, "bonded": "Cl to 1 Ti; Si to 2 Si and 1 Ti; C to 1 Ti (×2); C to 2 Ti; C to 1 Si"}, "top": {"eV_against_the_top_on_the_structures_mesh": 0.0, "parting_Si2–C3_Å": 1.99, "bonded": "Cl to 1 Ti; Si to 1 Si and 3 Ti; C to 1 Ti (×5)"}, "after": {"eV_against_the_top_on_the_structures_mesh": -0.18, "parting_Si2–C3_Å": 2.83, "bonded": "Cl to 1 Ti; Si to 1 Si and 3 Ti; C to 1 Ti (×5)"}}, "at_the_top": {"bonds_to_the_slab_Å": {"Cl1–Ti(s)": [2.64], "Si2–Ti(s)": [2.38, 3.06, 3.07], "Si2–Si(s)": [2.67], "C3–Ti(s)": [2.67], "C5–Ti(s)": [2.46], "C7–Ti(s)": [2.4], "C9–Ti(s)": [2.36], "C11–Ti(s)": [2.42]}, "own_bonds_Å": {"Cl1–Si2": 2.24, "Si2–C3": 1.99, "C3–C5": 1.5, "C5–C7": 1.4, "C7–C9": 1.42, "C3–C11": 1.51, "C9–C11": 1.44}, "bader_charge_e": -0.9, "bader_charges_e": {"Cl1": -0.74, "Si2": 0.8, "C3": -0.55, "C5": -0.17, "C7": -0.11, "C9": -0.16, "C11": -0.23}, "work_function_eV": {"clean": 4.59, "with_it": 3.97}, "d_band_centre_of_the_bonded_atoms_when_clean_eV": 1.03, "largest_move_of_a_slab_atom_Å": 0.51, "wavenumbers_cm-1": "54 75 97 108 148 182 190 204 286 300 332 381 547 611 741 759 762 794 828 875 906 933 987 1021 1047 1059 1156 1226 1311 1372 1399 2842 3086 3101 3114 3129", "structure_Å": "Cl1 0.00 0.00 2.26; Si2 1.80 -0.93 1.33; C3 2.04 -2.53 2.49; H4 2.06 -2.10 3.51; C5 1.01 -3.60 2.32; H6 -0.04 -3.45 2.56; C7 1.63 -4.85 2.17; H8 1.12 -5.82 2.15; C9 3.03 -4.67 2.01; H10 3.78 -5.45 1.99; C11 3.31 -3.26 2.09; H12 4.29 -2.88 2.40; Ti(s) -0.24 0.71 -0.27; Si(s) 0.31 -1.72 -0.74; Ti(s) 2.63 -0.48 -0.85; Ti(s) 2.03 -3.72 0.09"}}, "doubts": ["Some of these results are doubtful; see the notes after them."], "notes_on_the_results": {"doubts": ["On a rigid slab the saddle has no imaginary mode, so its lowest one is left out of the rates."]}, "run_times": ["a search for a fragment's poses with the learned potential PET-MAD (76 atoms): 517 s on 16 vCPUs (AMD EPYC).", "a search for a step's saddles with the learned potential PET-MAD (76 atoms): 1,574 s on 16 vCPUs (AMD EPYC).", "rev-vdW-DF2 search for a saddle and its ends in our DFT code, with the learned potential PET-MAD choosing the steps, 2 runs (76 atoms): 122 to 1,085 s each on 16 vCPUs (AMD EPYC).", "rev-vdW-DF2 relaxation of a slab in our DFT code (64 atoms): 52 s on 16 vCPUs (Intel Xeon).", "rev-vdW-DF2 single point on a slab in our DFT code, with a search for lower electronic states, 3 runs (64 to 76 atoms): 60 to 255 s each on 16 vCPUs (AMD EPYC, Intel Xeon).", "r²SCAN+rVV10 single point on a slab in our DFT code, with a search for lower electronic states, 2 runs (64 to 76 atoms): 205 to 346 s each on 16 vCPUs (Intel Xeon).", "optB88-vdW single point on a slab in our DFT code, with a search for lower electronic states, 2 runs (64 to 76 atoms): 72 to 131 s each on 16 vCPUs (Intel Xeon).", "RPBE single point on a slab in our DFT code, with a search for lower electronic states, 2 runs (64 to 76 atoms): 32 to 33 s each on 16 vCPUs (Intel Xeon).", "searches for saddles and their ends with a learned potential, and not DFT (76 atoms): 24 s on one shared H100.", "rev-vdW-DF2 force constants of an adsorbate by finite differences in our DFT code, 2 runs (76 atoms): 543 to 789 s each on 16 vCPUs (Intel Xeon)."]}